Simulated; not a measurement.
{"formula": "CeCuOS", "space_group": "P4/nmm", "property": "band gap and magnetic moments under pressure", "method": {"name": "r²SCAN, from cells of slightly less and more volume with the shape and atoms relaxed, at 0 K", "program": "dft", "known_error": "In our tests of r²SCAN on nine mostly stiff crystals without moments, the gap's dE/d ln V was on average 1.0 eV from the measured one and its dE/dP 7 meV per GPa, though a soft crystal's error per GPa can be many times that, and those tests say nothing of a magnet's slopes."}, "notes": ["The remaining notes are on the crystal's structure and ground state.", "r²SCAN leaves the 4f electron of trivalent Ce at the Fermi level, which can make an insulator a metal. A partly filled 4f shell has several states in r²SCAN, and a calculation can end in one that is up to 0.1 eV per atom above the lowest. r²SCAN binds monovalent Cu in oxides too weakly against divalent Cu and the metal, by about 0.1 eV for each Cu atom in our test against measurement. So it makes Cu₂O unstable against CuO and Cu, though the real one is stable.", "Beside the open 4f shell of trivalent Ce, Eu or Yb, the gap in r²SCAN usually opens at the 4f levels, and was 4 to 8 times too narrow in our tests on five oxides.", "r²SCAN can choose the wrong magnetic order, or give one to a crystal that really has none."], "caution": "The crystal's structure or ground state is in some doubt; see the notes after the results.", "values": {"gap_slope_with_pressure_meV_per_GPa": -36.9, "gap_slope_with_log_volume_eV": 3.24, "least_direct_gap_slope_with_log_volume_eV": 2.38, "log_moment_slope_with_log_volume": 0.12, "hydrostatic_bulk_modulus_GPa": 87.8}, "structure": {"origin_choice": 2, "cell": {"a": 3.939, "c": 8.476}, "sites": [["Ce", "2c", 0.25, 0.25, 0.3522], ["Cu", "2a", 0.75, 0.25, 0], ["O", "2b", 0.75, 0.25, 0.5], ["S", "2c", 0.25, 0.25, 0.8381]], "relaxed_in": "r²SCAN", "starting_structure": "a calculated one from the Materials Project"}, "ground_state": {"method": "r²SCAN", "program": "dft", "energy_above_hull_meV_per_atom": 47, "band_gap_eV": 0.18, "magnetic_order": "ferromagnetic", "kind_of_order_is_decided_in_this_method": false}, "notes_on_the_results": {"notes": ["With 1% less and more volume (steps of 0.01 in ln V), and the shape and atoms relaxed, in the same magnetic order, the pressure changes by +0.90 and −0.86 GPa, which is a bulk modulus of 87.8 GPa. Each 1% of volume changes a by 0.27% and c by 0.47%.", "The r²SCAN gap changes by −31 meV when squeezed and by +34 meV when stretched, so dE/d ln V is 3.24 eV and dE/dP is −36.9 meV per GPa.", "The least direct gap changes by −22 meV when squeezed and by +25 meV when stretched, so its dE/d ln V is 2.38 eV and its dE/dP is −27.2 meV per GPa.", "The integral of the spin density's size, which is 0.27 μB per atom, changes by −0.12% when squeezed and by +0.12% when stretched, so d ln m/d ln V is 0.12. The net moment doesn't change.", "The remaining notes are on the crystal's structure and ground state.", "The magnetic order is undecided, since an order that lay near or below parallel spins in rougher runs has no final run on this structure.", "A distortion to a lower symmetry shifts atoms by up to 0.02 Å, which is averaged out in the structure that is given."]}, "run_times": {"this_property": ["r²SCAN relaxation in a fixed cell, with its SCF unconverged, 6 runs (16 atoms, 168 k-points, spin-polarised): 2.4 to 3.1 min each on 16 vCPUs (AMD EPYC), summing to 16 min.", "r²SCAN relaxation in a fixed cell, 7 runs (16 atoms, 168 k-points, spin-polarised): from 3.9 min (1 step) to 37 min (10 steps) on 16 vCPUs, summing to 2.1 h.", "r²SCAN single point, 3 runs (8 atoms, 294 k-points, spin-polarised): 2.3 to 2.7 min each on 16 vCPUs (AMD EPYC), summing to 7.3 min.", "r²SCAN single point with band energies, 3 runs (8 atoms, 294 k-points, spin-polarised): from 2.3 min to 3.1 min (both of those: bands at 286 k-points) on 16 vCPUs (AMD EPYC), summing to 8.3 min.", "Together these used 43 vCPU-hours."]}}